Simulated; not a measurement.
{"material": "TiNi₃ on AlN(000-1)", "family": "contacts to nitride semiconductors", "design": {"semiconductor": "AlN", "face": "(000-1)", "contact": "TiNi3"}, "name": "TiNi₃ on AlN(000-1)", "semiconductor": "AlN", "semiconductor_face": "(000-1)", "contact": "TiNi3", "contact_structure": "relaxed from COD 1010452", "contact_space_group": "P6_3/mmc", "spin": "none, so any magnetic order is left out", "terminating_element": null, "segregated_element": null, "method": "Periodic cells of alternating semiconductor and contact, each with two interfaces and its own orientation of the contact, which takes the strain. The learned potential PET-MAD chose each cell's endings and arrangement. Our DFT code then relaxed all but the semiconductor's middle in r²SCAN (PAW, 480 eV). A barrier joins r²SCAN's Fermi level to the bulk's HSE06 band edges through the electrostatic potential in that middle, with spin–orbit coupling in the valence edge. It is the named face's, and the interface energy is the mean of that face's and the opposite one's. The interface energy is against the bulk semiconductor and the strained contact, whose strain energy is the learned potential's, at the chemical potentials given, which are in the middle of any range that is left free, and against the pure element for any added atoms. That with no reservoir has each cell at the potentials that favour it least, of those that the two crystals allow. A relaxation has settled once its forces are under 0.12 eV/Å and the next step promises under 0.03 eV, or once they are under 0.35 eV/Å and two steps have gained under 0.03 eV.", "check_against_measurements": {"summary": "This method failed its comparison with measurements on such contacts. Against published electron barriers of 13 contacts on GaN and AlN, it was 1.16 eV off (root mean square), though studies of n-type and p-type layers differ by more than that among themselves. Within one study, the difference between two contacts was 1.00 eV off, which is worse than the 0.42 eV of predicting none. AlGaN₂, BN, most compounds and interface energies are unchecked. That comparison came before the search was made to favour stoichiometric faces, and a rerun of most of its cases was still worse than predicting none. The calculated gaps of GaN and AlN are 3.15 and 5.61 eV, against a measured 3.43 (Liu et al., MRS Proceedings) and 6.02 (Physical Review B 82, 075208, 2010). So these values are this method's, and aren't known to be a real contact's.", "properties": {}}, "notes": ["with one cell, the barrier is that of the arrangement found, and another search could give a different one", "on this polar face the barrier is rough, as the potential's slope in the semiconductor's middle is followed in a straight line to the face", "every interface is clean and at 0 K; the search lets the outer 3 to 4 Å of each crystal mix, which for a reactive metal can take up most or all of the contact, as that may be only 11 Å thick", "the search is short and can miss the lowest arrangement, and the barriers have no image lowering or band bending", "the k-mesh is shifted to leave out the zone's centre, so states at a band's very edge aren't sampled; a negative barrier means that the Fermi level lies in the band, and its size is rough", "VASP supplied the band edges' small steps from the k-mesh to the true extrema, and the spin–orbit shift", "in choosing the cells, any more or less N than a stoichiometric face has was priced at whichever end of the semiconductor's range of chemical potentials favours it least", "the search could add or remove outer atoms, so the element that meets the contact needn't be the one that usually ends this face"], "electron_barrier_eV": 2.15, "hole_barrier_eV": 3.46, "hse06_band_gap_eV": 5.61, "interface_energy_J_per_m2": 2.12, "interface_energy_with_no_reservoir_J_per_m2": 2.12, "values_are": "means over the cells", "cells_without_a_result": 0, "barrier_standard_error_eV": 0.27, "barrier_standard_error_is": "from the 0.27 eV by which such a contact's cells usually scatter", "chemical_potentials_against_the_elements_eV": {"Al": -1.63, "N": -1.63, "Ti": -0.94, "Ni": -0.31}, "cells": [{"contact_face": "(0001)", "contact_strains_percent": [6.5, 6.5], "area_angstrom2": 25.1, "formula": "Al27N27Ni30Ti10", "electron_barrier_eV": 2.15, "hole_barrier_eV": 3.46, "interface_energy_J_per_m2": 2.12, "rough_electron_barrier_at_the_opposite_face_eV": 3.1, "k_mesh": [6, 6, 1], "largest_force_eV_per_angstrom": 0.026, "relaxation_settled": true, "thickest_mixed_layer_angstrom": 0.0, "contact_atoms": 40, "contact_atoms_over_3.6_angstrom_from_the_semiconductors": 32, "structure_from_the_learned_potential": {"lattice_angstrom": [[4.659, 2.69, 0.0], [-4.659, 2.69, 0.0], [1.556, 0.882, 42.358]], "species": ["Ni", "Ni", "Ni", "Ti", "Ti", "Ni", "Ni", "Ni", "Al", "Al", "Al", "N", "N", "N", "Al", "Al", "Al", "N", "N", "N", "Al", "Al", "Al", "N", "N", "N", "Al", "Al", "Al", "N", "N", "N", "Al", "Al", "Al", "N", "N", "N", "Al", "Al", "Al", "N", "N", "N", "Al", "Al", "Al", "N", "N", "N", "Al", "Al", "Al", "N", "N", "N", "Al", "Al", "Al", "N", "N", "N", "Ti", "Ni", "Ni", "Ni", "Ni", "Ni", "Ni", "Ti", "Ni", "Ni", "Ni", "Ti", "Ti", "Ni", "Ni", "Ni", "Ni", "Ni", "Ni", "Ti", "Ti", "Ni", "Ni", "Ni", "Ni", "Ni", "Ni", "Ti", "Ti", "Ni", "Ni", "Ni"], "cartesian_positions_angstrom": [[-0.074, 0.907, -14.572], [-2.301, 2.193, -14.57], [2.355, 2.312, -14.569], [-0.003, 3.6, -14.427], [1.55, 0.903, -12.701], [-0.806, 2.194, -12.574], [3.84, 2.308, -12.574], [1.611, 3.604, -12.57], [-1.506, 2.678, -10.27], [-0.031, 5.342, -10.273], [1.54, 2.736, -10.271], [1.553, 0.896, -9.77], [-1.551, 0.895, -9.637], [0.001, 3.586, -9.608], [1.552, 0.897, -7.781], [-1.552, 0.897, -7.733], [0.0, 3.586, -7.722], [0.01, 0.008, -7.177], [-1.566, 2.695, -7.178], [1.556, 2.676, -7.178], [-1.558, 2.691, -5.265], [0.005, 0.004, -5.264], [1.554, 2.684, -5.264], [1.554, 0.896, -4.68], [-1.553, 0.896, -4.689], [-0.0, 3.586, -4.692], [1.553, 0.897, -2.781], [-1.553, 0.897, -2.781], [0.0, 3.586, -2.781], [-1.553, 2.69, -2.193], [0.0, 0.0, -2.193], [1.553, 2.69, -2.193], [-1.553, 2.69, -0.294], [0.0, 0.0, -0.294], [1.553, 2.69, -0.294], [1.553, 0.897, 0.294], [-1.553, 0.897, 0.294], [0.0, 3.586, 0.294], [1.553, 0.897, 2.193], [-1.553, 0.897, 2.193], [0.0, 3.586, 2.193], [-1.553, 2.69, 2.781], [0.0, 0.0, 2.781], [1.553, 2.69, 2.781], [-1.551, 2.691, 4.671], [-0.0, 0.001, 4.671], [1.554, 2.688, 4.671], [1.553, 0.894, 5.283], [-1.555, 0.898, 5.283], [0.003, 3.587, 5.283], [-3.106, 3.581, 7.164], [-1.558, 0.9, 7.164], [0.006, 3.59, 7.164], [-0.011, 0.007, 7.786], [1.553, 2.677, 7.786], [-1.541, 2.696, 7.786], [-0.051, 0.03, 9.66], [-1.498, 2.721, 9.66], [1.555, 2.628, 9.66], [0.067, 3.627, 10.291], [-3.101, 3.508, 10.292], [3.038, 3.623, 10.293], [-3.102, 1.789, 11.836], [-0.634, 3.168, 12.141], [-0.872, 0.556, 12.141], [1.511, 1.653, 12.142], [-1.582, 1.878, 14.007], [0.864, 3.118, 14.009], [-3.943, 3.07, 14.009], [3.106, 1.792, 14.08], [0.099, 4.464, 16.001], [-2.396, 3.061, 16.001], [2.295, 3.232, 16.001], [-0.001, 1.792, 15.961], [3.105, 1.791, 17.961], [-1.547, 1.794, 17.961], [0.775, 3.129, 17.962], [0.77, 0.449, 17.962], [-0.737, 0.519, 19.931], [-0.737, 3.064, 19.931], [1.467, 1.791, 19.931], [-3.106, 1.791, 19.93], [3.103, 1.79, 21.901], [0.773, 0.448, 21.9], [-1.549, 1.792, 21.901], [0.773, 3.131, 21.901], [0.085, 4.48, 23.864], [-2.377, 3.06, 23.865], [2.285, 3.212, 23.865], [-0.002, 1.792, 23.893], [3.103, 1.789, 25.802], [-1.574, 1.791, 25.842], [0.784, 3.15, 25.841], [0.781, 0.427, 25.843]]}, "structure_relaxed_in_r2scan": {"lattice_angstrom": [[4.659, 2.69, 0.0], [-4.659, 2.69, 0.0], [1.544, 0.89, 42.423]], "species": ["Ni", "Ni", "Ni", "Ti", "Ti", "Ni", "Ni", "Ni", "Al", "Al", "Al", "N", "N", "N", "Al", "Al", "Al", "N", "N", "N", "Al", "Al", "Al", "N", "N", "N", "Al", "Al", "Al", "N", "N", "N", "Al", "Al", "Al", "N", "N", "N", "Al", "Al", "Al", "N", "N", "N", "Al", "Al", "Al", "N", "N", "N", "Al", "Al", "Al", "N", "N", "N", "Al", "Al", "Al", "N", "N", "N", "Ti", "Ni", "Ni", "Ni", "Ni", "Ni", "Ni", "Ti", "Ni", "Ni", "Ni", "Ti", "Ti", "Ni", "Ni", "Ni", "Ni", "Ni", "Ni", "Ti", "Ti", "Ni", "Ni", "Ni", "Ni", "Ni", "Ni", "Ti", "Ti", "Ni", "Ni", "Ni"], "cartesian_positions_angstrom": [[-0.049, 0.901, -14.592], [-2.295, 2.201, -14.595], [2.364, 2.287, -14.593], [0.01, 3.592, -14.456], [1.552, 0.898, -12.681], [-0.798, 2.201, -12.615], [3.857, 2.287, -12.614], [1.616, 3.592, -12.614], [-1.503, 2.664, -10.295], [-0.048, 5.349, -10.293], [1.55, 2.749, -10.295], [1.552, 0.898, -9.782], [-1.553, 0.898, -9.612], [-0.001, 3.586, -9.614], [1.552, 0.897, -7.812], [-1.554, 0.897, -7.741], [-0.001, 3.587, -7.744], [0.013, 0.008, -7.17], [-1.567, 2.698, -7.17], [1.552, 2.675, -7.17], [-1.56, 2.694, -5.274], [0.006, 0.004, -5.274], [1.552, 2.683, -5.274], [1.552, 0.897, -4.669], [-1.553, 0.897, -4.682], [-0.0, 3.587, -4.682], [1.553, 0.897, -2.781], [-1.553, 0.897, -2.781], [0.0, 3.586, -2.781], [-1.553, 2.69, -2.193], [0.0, 0.0, -2.193], [1.553, 2.69, -2.193], [-1.553, 2.69, -0.294], [0.0, 0.0, -0.294], [1.553, 2.69, -0.294], [1.553, 0.897, 0.294], [-1.553, 0.897, 0.294], [0.0, 3.586, 0.294], [1.553, 0.897, 2.193], [-1.553, 0.897, 2.193], [0.0, 3.586, 2.193], [-1.553, 2.69, 2.781], [0.0, 0.0, 2.781], [1.553, 2.69, 2.781], [-1.552, 2.69, 4.678], [-0.001, -0.0, 4.678], [1.553, 2.689, 4.678], [1.553, 0.894, 5.273], [-1.554, 0.897, 5.273], [0.001, 3.586, 5.273], [-3.106, 3.582, 7.17], [-1.556, 0.897, 7.17], [0.003, 3.587, 7.17], [-0.006, 0.003, 7.763], [1.553, 2.682, 7.763], [-1.547, 2.692, 7.763], [-0.049, 0.027, 9.66], [-1.504, 2.716, 9.66], [1.553, 2.631, 9.66], [0.051, 3.616, 10.254], [-3.104, 3.525, 10.255], [3.053, 3.612, 10.254], [-3.105, 1.791, 11.845], [-0.623, 3.213, 12.14], [-0.915, 0.547, 12.14], [1.539, 1.622, 12.139], [-1.57, 1.872, 14.009], [0.854, 3.114, 14.008], [-3.942, 3.086, 14.01], [3.107, 1.794, 14.086], [0.085, 4.467, 16.009], [-2.385, 3.073, 16.01], [2.3, 3.217, 16.01], [-0.0, 1.793, 15.974], [3.105, 1.792, 17.981], [-1.544, 1.796, 17.975], [0.775, 3.128, 17.976], [0.767, 0.451, 17.976], [-0.744, 0.505, 19.949], [-0.742, 3.078, 19.949], [1.481, 1.79, 19.948], [-3.104, 1.792, 19.952], [3.104, 1.79, 21.926], [0.773, 0.449, 21.921], [-1.55, 1.792, 21.921], [0.775, 3.134, 21.921], [0.074, 4.48, 23.892], [-2.366, 3.073, 23.892], [2.294, 3.197, 23.891], [-0.0, 1.792, 23.929], [3.105, 1.789, 25.846], [-1.566, 1.79, 25.873], [0.783, 3.147, 25.873], [0.781, 0.433, 25.873]]}}], "run_times": ["structure search with the learned potential PET-MAD, 2 runs (94 to 206 atoms): 627 to 1,322 s each on 16 vCPUs (AMD EPYC).", "r²SCAN relaxation in our DFT code (94 atoms): 423 s on 16 vCPUs (Intel Xeon).", "r²SCAN single point in our DFT code (94 atoms): 1,153 s on 16 vCPUs (Intel Xeon)."]}